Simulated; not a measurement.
{"series": "Responses to fields and strains: AlN with 8 X on cation sites, in a cell of 48 formula units, with the dopants in quasi-random arrangement 4, stress-free", "what_changes": "the element X", "about": "These values are gathered from the members' own records, and the series may have further members that aren't given here. A pair of members is compared in the methods that have both. The methods disagree on it if two put it in opposite orders, each by more than any stated margin, and it's otherwise too close to tell if one is within that margin. Signs are counted likewise. A percentage is null where the mean size is within the margin. Agreement between methods doesn't show that they're right.", "quantities": [{"quantity": "the wurtzite phase's static permittivity along c", "methods_and_checks": ["DFT, for one domain at 0 K, from structures that the learned potential PET-MAD proposed. Each functional has its own relaxations. Against measurements, the static permittivity of stress-free cells in r²SCAN+rVV10 had errors of −35 to +15% (9 values) in AlN and its alloys."], "members": [{"member": "Sc", "r²SCAN+rVV10": 10.88, "r²SCAN": 10.89, "PBEsol": 11.62, "LDA": 11.37, "HSE06": 10.81}, {"member": "B", "r²SCAN+rVV10": 10.01, "r²SCAN": 10.06, "PBEsol": 10.49, "LDA": 10.17, "HSE06": 9.82}, {"member": "Y", "r²SCAN+rVV10": 11.53, "r²SCAN": 11.57, "PBEsol": 12.31, "LDA": 12.01, "HSE06": 11.51}, {"member": "La", "r²SCAN+rVV10": 13.63, "r²SCAN": 13.69, "PBEsol": 14.58, "LDA": 14.39, "HSE06": 13.34}, {"member": "In", "r²SCAN+rVV10": 9.77, "r²SCAN": 9.81, "PBEsol": 10.43, "LDA": 10.11, "HSE06": 9.68}], "agreement": {"margin": 0.05, "all methods": {"on_each_member's_sign": {"agree": 5, "disagree": 0}, "on_each_pair's_order": {"agree": 10, "disagree": 0}}, "r²SCAN against r²SCAN+rVV10": {"on_each_member's_sign": {"agree": 5, "disagree": 0}, "on_each_pair's_order": {"agree": 10, "disagree": 0}, "mean_difference": 0.04, "mean_absolute_difference_as_percent_of_the_mean_size": 0.4, "mean_absolute_difference_in_changes_between_members_as_percent_of_their_mean_size": 1.2}, "PBEsol against r²SCAN+rVV10": {"on_each_member's_sign": {"agree": 5, "disagree": 0}, "on_each_pair's_order": {"agree": 10, "disagree": 0}, "mean_difference": 0.722, "mean_absolute_difference_as_percent_of_the_mean_size": 6.5, "mean_absolute_difference_in_changes_between_members_as_percent_of_their_mean_size": 11.5}, "LDA against r²SCAN+rVV10": {"on_each_member's_sign": {"agree": 5, "disagree": 0}, "on_each_pair's_order": {"agree": 10, "disagree": 0}, "mean_difference": 0.446, "mean_absolute_difference_as_percent_of_the_mean_size": 4.0, "mean_absolute_difference_in_changes_between_members_as_percent_of_their_mean_size": 14.6}, "HSE06 against r²SCAN+rVV10": {"on_each_member's_sign": {"agree": 5, "disagree": 0}, "on_each_pair's_order": {"agree": 10, "disagree": 0}, "mean_difference": -0.132, "mean_absolute_difference_as_percent_of_the_mean_size": 1.2, "mean_absolute_difference_in_changes_between_members_as_percent_of_their_mean_size": 7.1}}}, {"quantity": "the wurtzite phase's e33, in C/m²", "methods_and_checks": ["DFT, for one domain at 0 K, from structures that the learned potential PET-MAD proposed. Each functional has its own relaxations. Against measurements, the constants e of stress-free cells in r²SCAN+rVV10 had errors of −13 to +24% (14 values) in AlN and its alloys."], "members": [{"member": "Sc", "r²SCAN+rVV10": 2.01, "r²SCAN": 1.94, "PBEsol": 2.09, "LDA": 2.19, "HSE06": 2.03}, {"member": "B", "r²SCAN+rVV10": 1.27, "r²SCAN": 1.21, "PBEsol": 1.43, "LDA": 1.51, "HSE06": 1.35}, {"member": "Y", "r²SCAN+rVV10": 1.94, "r²SCAN": 1.88, "PBEsol": 2.05, "LDA": 2.12, "HSE06": 1.97}, {"member": "La", "r²SCAN+rVV10": 1.52, "r²SCAN": 1.42, "PBEsol": 1.68, "LDA": 1.82, "HSE06": 1.46}, {"member": "In", "r²SCAN+rVV10": 1.38, "r²SCAN": 1.33, "PBEsol": 1.41, "LDA": 1.46, "HSE06": 1.38}], "agreement": {"margin": 0.015, "all methods": {"on_each_member's_sign": {"agree": 5, "disagree": 0}, "on_each_pair's_order": {"agree": 9, "disagree": 1}}, "r²SCAN against r²SCAN+rVV10": {"on_each_member's_sign": {"agree": 5, "disagree": 0}, "on_each_pair's_order": {"agree": 10, "disagree": 0}, "mean_difference": -0.068, "mean_absolute_difference_as_percent_of_the_mean_size": 4.2, "mean_absolute_difference_in_changes_between_members_as_percent_of_their_mean_size": 5.4}, "PBEsol against r²SCAN+rVV10": {"on_each_member's_sign": {"agree": 5, "disagree": 0}, "on_each_pair's_order": {"agree": 9, "disagree": 1}, "mean_difference": 0.108, "mean_absolute_difference_as_percent_of_the_mean_size": 6.7, "mean_absolute_difference_in_changes_between_members_as_percent_of_their_mean_size": 16.7}, "LDA against r²SCAN+rVV10": {"on_each_member's_sign": {"agree": 5, "disagree": 0}, "on_each_pair's_order": {"agree": 9, "disagree": 1}, "mean_difference": 0.196, "mean_absolute_difference_as_percent_of_the_mean_size": 12.1, "mean_absolute_difference_in_changes_between_members_as_percent_of_their_mean_size": 24.5}, "HSE06 against r²SCAN+rVV10": {"on_each_member's_sign": {"agree": 5, "disagree": 0}, "on_each_pair's_order": {"agree": 10, "disagree": 0}, "mean_difference": 0.014, "mean_absolute_difference_as_percent_of_the_mean_size": 2.3, "mean_absolute_difference_in_changes_between_members_as_percent_of_their_mean_size": 15.2}}}, {"quantity": "the wurtzite phase's d33 with its plane clamped, in pm/V", "methods_and_checks": ["DFT, for one domain at 0 K, from structures that the learned potential PET-MAD proposed. Each functional has its own relaxations. Against measurements, the constants d of stress-free cells in r²SCAN+rVV10 had errors of −22 to +28% (9 values) in AlN and its alloys."], "members": [{"member": "Sc", "r²SCAN+rVV10": 7.24, "r²SCAN": 6.94, "PBEsol": 8.23, "LDA": 8.36, "HSE06": 7.36}, {"member": "B", "r²SCAN+rVV10": 3.11, "r²SCAN": 2.99, "PBEsol": 3.74, "LDA": 3.75, "HSE06": 3.31}, {"member": "Y", "r²SCAN+rVV10": 7.04, "r²SCAN": 6.83, "PBEsol": 8.15, "LDA": 8.06, "HSE06": 7.25}, {"member": "La", "r²SCAN+rVV10": 5.45, "r²SCAN": 5.13, "PBEsol": 6.54, "LDA": 6.77, "HSE06": 5.24}, {"member": "In", "r²SCAN+rVV10": 3.86, "r²SCAN": 3.73, "PBEsol": 4.22, "LDA": 4.17, "HSE06": 3.86}], "agreement": {"margin": 0.05, "all methods": {"on_each_member's_sign": {"agree": 5, "disagree": 0}, "on_each_pair's_order": {"agree": 10, "disagree": 0}}, "r²SCAN against r²SCAN+rVV10": {"on_each_member's_sign": {"agree": 5, "disagree": 0}, "on_each_pair's_order": {"agree": 10, "disagree": 0}, "mean_difference": -0.216, "mean_absolute_difference_as_percent_of_the_mean_size": 4.0, "mean_absolute_difference_in_changes_between_members_as_percent_of_their_mean_size": 5.0}, "PBEsol against r²SCAN+rVV10": {"on_each_member's_sign": {"agree": 5, "disagree": 0}, "on_each_pair's_order": {"agree": 10, "disagree": 0}, "mean_difference": 0.836, "mean_absolute_difference_as_percent_of_the_mean_size": 15.7, "mean_absolute_difference_in_changes_between_members_as_percent_of_their_mean_size": 17.1}, "LDA against r²SCAN+rVV10": {"on_each_member's_sign": {"agree": 5, "disagree": 0}, "on_each_pair's_order": {"agree": 10, "disagree": 0}, "mean_difference": 0.882, "mean_absolute_difference_as_percent_of_the_mean_size": 16.5, "mean_absolute_difference_in_changes_between_members_as_percent_of_their_mean_size": 21.9}, "HSE06 against r²SCAN+rVV10": {"on_each_member's_sign": {"agree": 5, "disagree": 0}, "on_each_pair's_order": {"agree": 10, "disagree": 0}, "mean_difference": 0.064, "mean_absolute_difference_as_percent_of_the_mean_size": 2.8, "mean_absolute_difference_in_changes_between_members_as_percent_of_their_mean_size": 9.1}}}, {"quantity": "the wurtzite phase's thickness coupling kt², in %", "methods_and_checks": ["DFT, for one domain at 0 K, from structures that the learned potential PET-MAD proposed. Each functional has its own relaxations. Against measurements, the coupling of stress-free cells in r²SCAN+rVV10 had errors of −4 to +94% (7 values) in AlN and its alloys."], "members": [{"member": "Sc", "r²SCAN+rVV10": 13.1, "r²SCAN": 12.3, "PBEsol": 14.3, "LDA": 15.4, "HSE06": 13.5}, {"member": "B", "r²SCAN+rVV10": 4.3, "r²SCAN": 3.9, "PBEsol": 5.5, "LDA": 5.9, "HSE06": 4.9}, {"member": "Y", "r²SCAN+rVV10": 11.8, "r²SCAN": 11.1, "PBEsol": 13.3, "LDA": 13.9, "HSE06": 12.3}, {"member": "La", "r²SCAN+rVV10": 6.4, "r²SCAN": 5.7, "PBEsol": 7.9, "LDA": 8.8, "HSE06": 6.1}, {"member": "In", "r²SCAN+rVV10": 5.8, "r²SCAN": 5.4, "PBEsol": 6.0, "LDA": 6.4, "HSE06": 5.8}], "agreement": {"margin": 0.15, "all methods": {"on_each_member's_sign": {"agree": 5, "disagree": 0}, "on_each_pair's_order": {"agree": 10, "disagree": 0}}, "r²SCAN against r²SCAN+rVV10": {"on_each_member's_sign": {"agree": 5, "disagree": 0}, "on_each_pair's_order": {"agree": 10, "disagree": 0}, "mean_difference": -0.6, "mean_absolute_difference_as_percent_of_the_mean_size": 7.2, "mean_absolute_difference_in_changes_between_members_as_percent_of_their_mean_size": 4.7}, "PBEsol against r²SCAN+rVV10": {"on_each_member's_sign": {"agree": 5, "disagree": 0}, "on_each_pair's_order": {"agree": 10, "disagree": 0}, "mean_difference": 1.12, "mean_absolute_difference_as_percent_of_the_mean_size": 13.5, "mean_absolute_difference_in_changes_between_members_as_percent_of_their_mean_size": 12.3}, "LDA against r²SCAN+rVV10": {"on_each_member's_sign": {"agree": 5, "disagree": 0}, "on_each_pair's_order": {"agree": 10, "disagree": 0}, "mean_difference": 1.8, "mean_absolute_difference_as_percent_of_the_mean_size": 21.7, "mean_absolute_difference_in_changes_between_members_as_percent_of_their_mean_size": 18.2}, "HSE06 against r²SCAN+rVV10": {"on_each_member's_sign": {"agree": 5, "disagree": 0}, "on_each_pair's_order": {"agree": 10, "disagree": 0}, "mean_difference": 0.24, "mean_absolute_difference_as_percent_of_the_mean_size": 4.3, "mean_absolute_difference_in_changes_between_members_as_percent_of_their_mean_size": 9.7}}}, {"quantity": "the wurtzite phase's C33, in GPa", "methods_and_checks": ["DFT, for one domain at 0 K, from structures that the learned potential PET-MAD proposed. Each functional has its own relaxations. Against measurements, the stiffness of stress-free cells in r²SCAN+rVV10 had errors of −16 to +14% (19 values) in AlN and its alloys."], "members": [{"member": "Sc", "r²SCAN+rVV10": 278.0, "r²SCAN": 280.0, "PBEsol": 254.0, "LDA": 262.0, "HSE06": 276.0}, {"member": "B", "r²SCAN+rVV10": 408.0, "r²SCAN": 406.0, "PBEsol": 383.0, "LDA": 402.0, "HSE06": 409.0}, {"member": "Y", "r²SCAN+rVV10": 275.0, "r²SCAN": 275.0, "PBEsol": 252.0, "LDA": 263.0, "HSE06": 272.0}, {"member": "La", "r²SCAN+rVV10": 279.0, "r²SCAN": 278.0, "PBEsol": 258.0, "LDA": 268.0, "HSE06": 278.0}, {"member": "In", "r²SCAN+rVV10": 357.0, "r²SCAN": 356.0, "PBEsol": 334.0, "LDA": 351.0, "HSE06": 357.0}], "agreement": {"margin": 1.5, "all methods": {"on_each_member's_sign": {"agree": 5, "disagree": 0}, "on_each_pair's_order": {"agree": 8, "disagree": 1, "too_close_to_tell": 1}}, "r²SCAN against r²SCAN+rVV10": {"on_each_member's_sign": {"agree": 5, "disagree": 0}, "on_each_pair's_order": {"agree": 9, "disagree": 0, "too_close_to_tell": 1}, "mean_difference": -0.4, "mean_absolute_difference_as_percent_of_the_mean_size": 0.4, "mean_absolute_difference_in_changes_between_members_as_percent_of_their_mean_size": 2.6}, "PBEsol against r²SCAN+rVV10": {"on_each_member's_sign": {"agree": 5, "disagree": 0}, "on_each_pair's_order": {"agree": 9, "disagree": 0, "too_close_to_tell": 1}, "mean_difference": -23.2, "mean_absolute_difference_as_percent_of_the_mean_size": 7.3, "mean_absolute_difference_in_changes_between_members_as_percent_of_their_mean_size": 2.6}, "LDA against r²SCAN+rVV10": {"on_each_member's_sign": {"agree": 5, "disagree": 0}, "on_each_pair's_order": {"agree": 8, "disagree": 0, "too_close_to_tell": 2}, "mean_difference": -10.2, "mean_absolute_difference_as_percent_of_the_mean_size": 3.2, "mean_absolute_difference_in_changes_between_members_as_percent_of_their_mean_size": 7.5}, "HSE06 against r²SCAN+rVV10": {"on_each_member's_sign": {"agree": 5, "disagree": 0}, "on_each_pair's_order": {"agree": 9, "disagree": 0, "too_close_to_tell": 1}, "mean_difference": -1.0, "mean_absolute_difference_as_percent_of_the_mean_size": 0.4, "mean_absolute_difference_in_changes_between_members_as_percent_of_their_mean_size": 2.9}}}]}